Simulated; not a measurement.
{"formula": "K2Co(H2P2O7)2·2H2O", "space_group": "P-1", "property": "phonon spectrum", "method": {"name": "harmonic phonons by finite displacements in r²SCAN+U", "program": "The DFT code for the forces and phonopy 4.13 for the interpolation, with our own scripts for the force constants and sums", "known_error": "In our tests of r²SCAN on magnetic insulators, mostly with a U, the highest optical frequency at Γ, without any longitudinal shift, was typically 1% from the measured one and at worst 35% (17 crystals), and the entropy, which lacks the spins' part, up to 22% too low (4)."}, "notes": ["The force constants are from frozen waves at 8 distinct wavevectors, on a superlattice that is at least 13 Å across.", "The LO–TO splitting is from Born charges and ε∞ found by perturbation theory with PBEsol+U, on the crystal as relaxed in PBEsol+U, with a U of 3.32 eV on Co, so the longitudinal modes and the highest frequency are less sure than the rest.", "The optical frequencies at Γ are without the shift of the longitudinal modes.", "The sums over the modes are given whether or not the crystal survives to each temperature, and leave out anharmonicity, thermal expansion and the spins' part.", "An instability between the calculated wavevectors could be missed, as could a weak one to a uniform strain.", "The Debye temperature is that of a Debye spectrum with the same mean frequency, and can lie far from the usual one, which rests on the sound waves.", "The dispersion's lines are in the reciprocal axes of the conventional cell, and run from Γ up to the wave that doubles the primitive cell. A point with * is interpolated, which is least sure for the lowest branches, and can make a real mode imaginary. At ζ = 0 the longitudinal modes have their shift for that direction. Only the lowest and the highest modes are listed, and … stands for the rest.", "Wavevectors q are in the reciprocal axes of the conventional cell.", "The remaining notes are on the crystal's structure and ground state.", "In our tests on oxides, the gap in r²SCAN with a U missed measured ones by 0.5 eV on average, and was about as often too wide as too narrow.", "r²SCAN+U can choose the wrong magnetic order, or give one to a crystal that really has none."], "caution": "The crystal's structure or ground state is in some doubt; see the notes after the results.", "structure": {"cell": {"a": 6.84, "b": 7.387, "c": 7.556, "alpha": 80.02, "beta": 72.37, "gamma": 82.78}, "sites": [["K", "2i", 0.3881, 0.7586, 0.2001], ["Co", "1a", 0, 0, 0], ["H", "2i", 0.1272, 0.1761, 0.6424], ["H", "2i", 0.1124, 0.3143, 0.7838], ["H", "2i", 0.2501, 0.4513, 0.0308], ["H", "2i", 0.4477, 0.2267, 0.4277], ["P", "2i", 0.1786, 0.2226, 0.2558], ["P", "2i", 0.2499, 0.6863, 0.74], ["O", "2i", 0.0496, 0.2086, 0.7668], ["O", "2i", 0.063, 0.7345, 0.6469], ["O", "2i", 0.2075, 0.1024, 0.1071], ["O", "2i", 0.2424, 0.8215, 0.8694], ["O", "2i", 0.2411, 0.487, 0.8308], ["O", "2i", 0.2655, 0.1447, 0.4157], ["O", "2i", 0.2669, 0.4141, 0.1631], ["O", "2i", 0.4345, 0.7092, 0.5585]], "relaxed_in": "r²SCAN+U (U = 2.3 eV on Co)", "starting_structure": "a measured one from the Crystallography Open Database"}, "values": {"has_imaginary_modes": false, "highest_frequency_cm-1": 3458, "optical_frequencies_at_gamma_cm-1": [55, 67, 71, 72, 73, 89, 92, 104, 111, 118, 124, 130, 140, 144, 154, 162, 165, 166, 175, 187, 193, 204, 219, 234, 238, 250, 260, 267, 302, 315, 319, 333, 354, 366, 381, 382, 409, 413, 452, 455, 470, 472, 506, 508, 527, 532, 547, 564, 576, 580, 675, 676, 727, 727, 805, 810, 830, 844, 899, 901, 914, 924, 953, 965, 976, 977, 983, 993, 1067, 1081, 1094, 1106, 1161, 1162, 1184, 1211, 1306, 1312, 1362, 1363, 1677, 1679, 2549, 2607, 2616, 2633, 3372, 3373, 3419, 3419], "highest_longitudinal_frequency_at_gamma_cm-1": 3458, "frequencies_at_zone_boundary_cm-1": {"q = (0, 0, 1/2)": [31, 31, 60, 65, 72, 79, 84, 92, 94, 102, 106, 112, 115, 121, 128, 132, 136, 150, 154, 158, 164, 187, 190, 193, 203, 210, 236, 246, 260, 261, 267, 307, 319, 322, 332, 339, 362, 379, 395, 411, 413, 452, 456, 469, 486, 503, 506, 534, 537, 541, 561, 578, 581, 673, 682, 725, 736, 804, 811, 833, 842, 894, 906, 914, 927, 960, 963, 977, 979, 983, 990, 1070, 1086, 1096, 1109, 1162, 1164, 1206, 1227, 1307, 1326, 1364, 1364, 1679, 1679, 2549, 2606, 2638, 2675, 3374, 3396, 3417, 3427], "q = (1/2, 0, 0)": [37, 45, 62, 68, 74, 78, 79, 87, 88, 98, 101, 113, 118, 126, 127, 134, 149, 155, 164, 165, 174, 181, 184, 191, 212, 220, 237, 246, 255, 255, 277, 302, 312, 314, 320, 360, 360, 366, 386, 429, 434, 446, 458, 473, 491, 505, 509, 534, 535, 551, 564, 575, 584, 676, 677, 724, 728, 808, 814, 830, 844, 892, 914, 921, 948, 967, 971, 980, 985, 992, 1030, 1049, 1082, 1099, 1123, 1162, 1162, 1196, 1196, 1307, 1316, 1361, 1366, 1679, 1680, 2551, 2590, 2666, 2693, 3372, 3376, 3420, 3420], "q = (0, 1/2, 0)": [39, 42, 49, 58, 69, 76, 88, 92, 98, 98, 102, 109, 120, 120, 127, 127, 136, 150, 161, 170, 175, 177, 187, 194, 207, 222, 234, 234, 244, 259, 274, 302, 316, 329, 330, 347, 371, 372, 396, 406, 408, 455, 457, 472, 474, 504, 507, 536, 537, 554, 560, 578, 578, 674, 680, 727, 730, 801, 816, 831, 843, 894, 909, 910, 929, 958, 966, 976, 978, 984, 993, 1069, 1094, 1100, 1114, 1167, 1185, 1197, 1211, 1306, 1311, 1365, 1373, 1678, 1679, 2551, 2600, 2626, 2647, 3371, 3374, 3422, 3439], "q = (1/2, 0, 1/2)": [44, 65, 66, 73, 77, 81, 85, 89, 94, 98, 100, 111, 115, 122, 132, 135, 141, 151, 153, 167, 170, 187, 191, 200, 206, 216, 235, 238, 253, 276, 279, 307, 308, 318, 323, 331, 357, 366, 391, 428, 437, 447, 456, 478, 486, 504, 509, 536, 538, 542, 562, 574, 583, 673, 685, 726, 726, 805, 817, 832, 842, 888, 914, 926, 942, 967, 972, 974, 981, 990, 1006, 1052, 1082, 1102, 1125, 1161, 1172, 1187, 1223, 1307, 1313, 1365, 1365, 1679, 1679, 2550, 2598, 2644, 2711, 3372, 3385, 3420, 3422], "q = (1/2, 1/2, 0)": [51, 59, 61, 68, 78, 83, 88, 90, 92, 99, 106, 113, 118, 125, 126, 139, 143, 162, 163, 168, 171, 178, 186, 192, 214, 223, 223, 226, 259, 262, 285, 298, 310, 317, 322, 354, 355, 369, 388, 428, 432, 446, 460, 476, 486, 504, 514, 532, 543, 550, 564, 568, 580, 675, 680, 725, 729, 803, 816, 832, 840, 885, 910, 930, 944, 970, 975, 976, 981, 991, 1004, 1050, 1085, 1114, 1121, 1169, 1178, 1191, 1192, 1307, 1314, 1364, 1372, 1678, 1680, 2554, 2592, 2626, 2707, 3372, 3375, 3421, 3432], "q = (0, 1/2, 1/2)": [54, 55, 63, 64, 74, 82, 91, 94, 94, 103, 104, 109, 118, 120, 123, 128, 135, 148, 148, 163, 164, 192, 199, 203, 206, 221, 226, 239, 255, 258, 268, 303, 318, 324, 328, 342, 373, 379, 383, 408, 412, 455, 455, 468, 476, 505, 506, 531, 541, 548, 558, 578, 578, 677, 681, 724, 735, 801, 814, 831, 840, 898, 900, 914, 928, 953, 967, 977, 979, 982, 991, 1065, 1076, 1099, 1124, 1154, 1169, 1196, 1229, 1308, 1314, 1365, 1380, 1679, 1680, 2546, 2612, 2631, 2648, 3375, 3385, 3423, 3434], "q = (1/2, 1/2, 1/2)": [59, 63, 67, 74, 80, 86, 89, 91, 93, 97, 104, 112, 113, 118, 119, 133, 147, 154, 163, 168, 170, 187, 193, 202, 212, 222, 224, 242, 249, 268, 287, 298, 315, 318, 323, 337, 348, 371, 389, 431, 432, 445, 461, 476, 487, 503, 504, 527, 545, 550, 563, 570, 578, 680, 681, 722, 732, 805, 815, 830, 842, 887, 918, 923, 939, 966, 971, 973, 984, 992, 1000, 1044, 1089, 1093, 1136, 1164, 1165, 1191, 1216, 1306, 1313, 1367, 1374, 1678, 1680, 2546, 2599, 2668, 2669, 3374, 3381, 3425, 3429]}, "dispersion_cm-1": {"(ζ, 0, 0)": {"ζ = 0": [0, 0, 0, 55, 67, 72, 73, 76, 89, 93, 104, 112, 118, 124, 134, 140, 147, "…", 2715, 3372, 3378, 3419, 3421], "ζ = 1/4*": [21, 28, 54, 68, 70, 73, 78, 81, 88, 99, 105, 107, 114, 121, 132, "…", 2706, 3372, 3377, 3419, 3421], "ζ = 1/2": [37, 45, 62, 68, 74, 78, 79, 87, 88, 98, 101, 113, 118, 126, 127, "…", 2693, 3372, 3376, 3420, 3420]}, "(0, ζ, 0)": {"ζ = 0": [0, 0, 0, 55, 67, 71, 73, 75, 89, 95, 104, 112, 118, 124, 130, 140, 144, "…", 2638, 3372, 3373, 3419, 3444], "ζ = 1/4*": [22, 24, 45, 60, 68, 70, 74, 87, 92, 102, 102, 110, 118, 121, 130, "…", 2643, 3371, 3374, 3420, 3442], "ζ = 1/2": [39, 42, 49, 58, 69, 76, 88, 92, 98, 98, 102, 109, 120, 120, 127, 127, 136, "…", 2647, 3371, 3374, 3422, 3439]}, "(0, 0, ζ)": {"ζ = 0": [0, 0, 0, 55, 67, 71, 73, 75, 89, 92, 104, 118, 119, 124, 130, 140, 145, "…", 2691, 3372, 3400, 3419, 3427], "ζ = 1/4*": [20, 22, 50, 60, 66, 75, 78, 84, 91, 93, 105, 114, 116, 125, 127, "…", 2683, 3373, 3398, 3418, 3427], "ζ = 1/2": [31, 31, 60, 65, 72, 79, 84, 92, 94, 102, 106, 112, 115, 121, 128, "…", 2675, 3374, 3396, 3417, 3427]}}, "density_of_states": {"bin_width_cm-1": 200, "percent_of_modes": [26, 16, 15, 4, 15, 8, 5, 0, 2, 0, 0, 0, 1, 3, 0, 0, 2, 2]}, "mean_frequency_cm-1": 772, "mean_frequency_by_element_cm-1": {"K": 104, "Co": 202, "H": 1631, "P": 633, "O": 497}, "debye_temperature_of_the_mean_frequency_K": 1481, "widest_gap_cm-1": 865, "branch_groups": [{"branches": 31, "range_cm-1": [0, 287], "kinetic_energy_percent": {"O": 59, "K": 19, "P": 11}}, {"branches": 8, "range_cm-1": [298, 396], "kinetic_energy_percent": {"O": 85}}, {"branches": 2, "range_cm-1": [406, 437], "kinetic_energy_percent": {"O": 89}}, {"branches": 12, "range_cm-1": [445, 587], "kinetic_energy_percent": {"O": 76, "P": 21}}, {"branches": 2, "range_cm-1": [673, 685], "kinetic_energy_percent": {"H": 91}}, {"branches": 2, "range_cm-1": [722, 736], "kinetic_energy_percent": {"O": 48, "P": 40, "H": 11}}, {"branches": 2, "range_cm-1": [801, 819], "kinetic_energy_percent": {"H": 86, "O": 12}}, {"branches": 1, "range_cm-1": [830, 833], "kinetic_energy_percent": {"H": 94}}, {"branches": 1, "range_cm-1": [840, 845], "kinetic_energy_percent": {"H": 93}}, {"branches": 10, "range_cm-1": [885, 1033], "kinetic_energy_percent": {"O": 49, "H": 38, "P": 13}}, {"branches": 4, "range_cm-1": [1044, 1136], "kinetic_energy_percent": {"O": 63, "P": 34}}, {"branches": 4, "range_cm-1": [1154, 1233], "kinetic_energy_percent": {"O": 54, "P": 41}}, {"branches": 2, "range_cm-1": [1306, 1326], "kinetic_energy_percent": {"H": 92}}, {"branches": 2, "range_cm-1": [1361, 1380], "kinetic_energy_percent": {"H": 88}}, {"branches": 2, "range_cm-1": [1677, 1681], "kinetic_energy_percent": {"H": 94}}, {"branches": 1, "range_cm-1": [2546, 2554], "kinetic_energy_percent": {"H": 92}}, {"branches": 3, "range_cm-1": [2590, 2736], "kinetic_energy_percent": {"H": 92}}, {"branches": 2, "range_cm-1": [3370, 3401], "kinetic_energy_percent": {"H": 95}}, {"branches": 2, "range_cm-1": [3417, 3458], "kinetic_energy_percent": {"H": 93}}], "zero_point_energy_meV_per_atom": 143.6, "vibrational_free_energy_meV_per_atom": {"50 K": 143, "100 K": 142, "200 K": 134, "298 K": 120, "600 K": 53, "1000 K": -82}, "vibrational_entropy_J_per_K_mol_atoms": {"50 K": 1.6, "100 K": 4.8, "200 K": 10.7, "298 K": 15.5, "600 K": 27.0, "1000 K": 37.4}, "isochoric_heat_capacity_J_per_K_mol_atoms": {"50 K": 3.0, "100 K": 6.4, "200 K": 10.7, "298 K": 13.7, "600 K": 18.9, "1000 K": 21.6}, "isochoric_specific_heat_at_298_K_J_per_g_K": 0.809, "mean_on_site_force_constant_N_per_m": {"K": 30, "Co": 185, "H": 217, "P": 1044, "O": 413}, "rms_displacement_along_one_axis_at_298_K_Å": {"K": 0.165, "Co": 0.109, "H": 0.172, "P": 0.109, "O": 0.138}, "rms_displacement_along_one_axis_at_0_K_Å": {"K": 0.069, "Co": 0.046, "H": 0.13, "P": 0.047, "O": 0.067}, "rms_displacement_by_axis_at_298_K_Å": {"K": {"a": 0.166, "b": 0.163, "c": 0.155}, "Co": {"a": 0.109, "b": 0.107, "c": 0.102}, "H": {"a": 0.179, "b": 0.172, "c": 0.164}, "P": {"a": 0.102, "b": 0.114, "c": 0.104}, "O": {"a": 0.134, "b": 0.143, "c": 0.127}}}, "ground_state": {"method": "r²SCAN+U", "program": "dft", "energy_above_hull_meV_per_atom": 0, "magnetic_order": "ferromagnetic", "kind_of_order_is_decided_in_this_method": false}, "notes_on_the_results": {"notes": ["The zone's boundary is listed only where a wave doubles the cell. The softest mode there has 46% of its kinetic energy on O, 22% on P, 18% on K and 13% on Co.", "The forces are those of its calculated ferromagnetic order at 0 K.", "The remaining notes are on the crystal's structure and ground state.", "The magnetic order is undecided, since the lowest states are too close to rank with confidence."]}, "run_times": {"this_property": ["r²SCAN+U single point, 438 runs (spin-polarised): from 19 s (31 atoms, 48 k-points) to 3.8 min (62 atoms, 24 k-points) on 16 vCPUs, summing to 10 h.", "PBEsol+U single point, 3 runs (31 atoms, spin-polarised): from 13 s (36 k-points) to 24 s (120 k-points) on 16 vCPUs (Intel Xeon), summing to 52 s.", "PBEsol+U search for the lowest filling of the orbitals (31 atoms, 8 k-points, spin-polarised, light settings): 69 s on 4 vCPUs (Intel Xeon).", "PBEsol+U relaxation (31 atoms, 36 k-points, spin-polarised, 10 steps): 50 s on 16 vCPUs (Intel Xeon).", "PBEsol+U single point with band energies, 2 runs (31 atoms, 120 k-points, spin-polarised): 30 s (bands at 57 k-points) and 50 s (bands at 126 k-points) on 16 vCPUs (Intel Xeon).", "PBEsol+U DFPT permittivity and Born charges with their ground state (31 atoms, 36 k-points, further k-points of its own for the field's response, spin-polarised): 2.6 min on 16 vCPUs (Intel Xeon).", "phonopy, phonon spectrum and thermal properties from given force constants (31 atoms): 15 s on 4 vCPUs (AMD EPYC).", "phonopy, phonon density of states from given force constants (31 atoms): 6 s on 4 vCPUs (AMD EPYC).", "phonopy, phonon dispersion from given force constants (31 atoms): 2 s on 4 vCPUs (AMD EPYC).", "Together these used 168 vCPU-hours."]}}